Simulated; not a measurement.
{"step": "CH2* → CH* + H*", "face": "RuAl(100)", "about": "Part of a network of reactions for the thermal atomic layer deposition of RuAl on itself. The slab was cut from the crystal at rev-vdW-DF2's lattice (a = 2.993 Å), and is 8.8 Å thick, with its lowest 57% of atoms held and Al outermost. In rev-vdW-DF2 it had the lowest surface energy of 8 endings of 5 low-index faces that aren't polar, each in its smallest cell, at chemical potentials midway between those of the film's equilibria with its two neighbouring solids. In rev-vdW-DF2's tests of this slab with Cl, CO and an adatom, a finer k-mesh than the energies' moved an energy of adsorption by up to 0.02 eV (0.9%), a wider cell (where the site was the same) by 0.02 eV (0.9%), and more held layers by 0.02 eV (1.2%), where the percentages are of those energies' mean size.", "method": "Plane-wave PAW DFT in our DFT code. rev-vdW-DF2 made the structures and vibrations, from starts that learned potentials proposed, and r²SCAN+rVV10, optB88-vdW and RPBE are single points on those structures. optB88-vdW is close kin to rev-vdW-DF2, so their agreement shows little, and RPBE has no dispersion, so it binds large fragments too weakly. A star marks what is adsorbed. Each fragment is alone in its cell on a clean face, where a film that grows is crowded and rough. Energies are electronic, with no zero-point energy unless they say so. The slab is Al48Ru36, with its lowest 48 atoms held, in a cell of 1.07 nm² by 25 Å, with a dipole correction. Its k-mesh is 2×2 shifted for structures and 3×3 for energies, which are extrapolated from a Gaussian smearing of 0.2 eV. Each energy had a search for lower electronic states. rev-vdW-DF2's also tested for a magnet, and the other methods have spin only where it found one. Wavenumbers are with the slab held still, so by the reduced mass the stretch of a bond to one of its atoms is too low, by up to about half where that atom is much the lighter. Reactants and products are each at their lowest found, and apart, from runs that aren't among those timed here. Atoms count as bonded within 1.22 times the sum of their covalent radii plus 0.1 Å, and hollows of different stacking aren't told apart.", "search": "The learned potential PET-MAD began 18 scans and 40 guesses with the bonds half made, and refined the lowest, which it also tried at 24 other places. Another learned potential climbed from 32 copies of the lowest tops. DFT tried 3 of the lowest paths, and a lower one may exist. Moves between sites and conformers are taken to be faster than the step. One calculator jumped between all these structures, which is the likely cause of any warning on its trajectory's energy.", "known_errors": ["Against 15 barriers of small molecules on Ru, Rh, Ir and NiAl, derived from measurements (three are those of functionals that match molecular beams, one of them RPBE), the mean absolute error was 0.41 eV (46% of the mean size) in rev-vdW-DF2, 0.50 (55%) in r²SCAN+rVV10, 0.35 (39%) in optB88-vdW and 0.16 (18%) in RPBE. On average rev-vdW-DF2 put the 7 from the gas 0.56 eV (77%) too low, the 5 splittings on the surface 0.29 eV (31%) too low and the 3 recombinations 0.28 eV (22%) too high. In rev-vdW-DF2, 29 differences between them of over 0.2 eV (0.87 on average) were 58% off, and 86% had the right sign. So rev-vdW-DF2 missed our pass mark (0.2 eV and 25%, with differences under 50% off and 85% right in sign). RPBE met it. Trends between faces are barely tested. No measured case had a halogen, a precursor or a large ligand, or was on Mo or a silicide.", "A random 162 steps were searched again on PET-MAD alone, about three times as hard and from another seed. In rev-vdW-DF2 its top was over 0.1 eV lower (about 14% of a typical barrier) in 24, and that much higher in 11. Only 10 of the lower ones were converged saddles that lead to the products, and those were at most 0.5 eV lower.", "As a test of the program alone, VASP made r²SCAN+rVV10 single points on the same structures for 1099 steps of smaller fragments without spin. Its barriers differed from our DFT code's by a mean 0.004 eV (0.6% of their mean size), and by at most 0.03."], "outcome": "The top is a saddle that was converged on DFT's forces, with a negative curvature along its mode. DFT relaxations from its two sides gave the structures before and after it. Those could stop at 0.05 eV/Å, so either may be a shelf and no true minimum.", "top_above_the_reactants_eV": {"rev-vdW-DF2": 1.45, "r²SCAN+rVV10": 1.44, "optB88-vdW": 1.54, "RPBE": 1.62, "range": "0.18 eV, 12% of their mean size (0.10 eV without RPBE)"}, "reaction_energy_eV": {"rev-vdW-DF2": 0.54, "r²SCAN+rVV10": 0.58, "optB88-vdW": 0.58, "RPBE": 0.6, "range": "0.06 eV, 10% of their mean size (0.04 eV without RPBE)", "signs": "agree"}, "rates": {"about": "By transition-state theory, at kT/h over the highest in free energy of the top and the two sides, with no tunnelling, diffusion or count of equivalent paths. Where two fragments meet, a constant is per site, and is to be multiplied by both coverages. The adsorbate's atoms vibrate harmonically on a rigid slab, with imaginary modes and those under 50 cm⁻¹ raised to that, which understates the entropy of what is loosely bound.", "°C": [200, 300, 400], "forward": {"rev-vdW-DF2_zero_point_change_to_the_top_eV": -0.15, "rev-vdW-DF2_prefactor_over_the_top_at_300_°C_per_s": "7.7e+12", "log10_rate_constant_per_s": {"rev-vdW-DF2": [-1.0, 1.5, 3.2], "r²SCAN+rVV10": [-0.9, 1.5, 3.3], "optB88-vdW": [-2.0, 0.7, 2.5], "RPBE": [-2.8, 0.0, 2.0], "range": [1.9, 1.5, 1.3], "range_without_RPBE": [1.1, 0.8, 0.8]}}, "backward": {"rev-vdW-DF2_zero_point_change_to_the_top_eV": 0.0, "rev-vdW-DF2_prefactor_over_the_top_at_300_°C_per_s": "5.5e+12", "log10_rate_constant_per_s": {"rev-vdW-DF2": [3.1, 4.8, 6.0], "r²SCAN+rVV10": [3.5, 5.2, 6.3], "optB88-vdW": [2.5, 4.3, 5.5], "RPBE": [1.9, 3.8, 5.1], "range": [1.6, 1.4, 1.2], "range_without_RPBE": [1.0, 0.9, 0.8]}}}, "in_rev-vdW-DF2": {"apart": {"CH2*": "C to 2 Al", "CH*": "C to 4 Al and 1 Ru", "H*": "H to 1 Al"}, "along_the_path": {"before": {"eV_against_the_top_on_the_structures_mesh": -1.41, "parting_C1–H2_Å": 1.11, "bonded": "C to 2 Al"}, "top": {"eV_against_the_top_on_the_structures_mesh": 0.0, "parting_C1–H2_Å": 1.9, "bonded": "C to 3 Al and 1 Ru; H to 1 Al"}, "after": {"eV_against_the_top_on_the_structures_mesh": -0.68, "parting_C1–H2_Å": 2.87, "bonded": "C to 3 Al and 1 Ru; H to 1 Al"}}, "at_the_top": {"bonds_to_the_slab_Å": {"C1–Al(s)": [1.96, 2.28, 2.4], "C1–Ru(s)": [2.16], "H2–Al(s)": [1.66]}, "own_bonds_Å": {"C1–H3": 1.11}, "bader_charge_e": -1.88, "bader_charges_e": {"C1": -1.33, "H2": -0.55, "H3": 0.01}, "work_function_eV": {"clean": 3.36, "with_it": 3.68}, "d_band_centre_of_the_bonded_atoms_when_clean_eV": -1.24, "largest_move_of_a_slab_atom_Å": 0.2, "wavenumbers_cm-1": "722i 292 364 487 504 707 837 1573 2895", "structure_Å": "C1 0.00 0.00 0.92; H2 -1.69 -0.04 1.79; H3 0.28 0.58 1.83; Ru(s) -0.08 0.37 -1.20; Al(s) -2.16 -0.07 0.19; Al(s) 2.07 0.78 0.01; Al(s) 0.34 -1.77 0.15"}}, "run_times": ["a search for a fragment's poses with the learned potential PET-MAD (87 atoms): 69 s on 16 vCPUs (AMD EPYC).", "a search for a step's saddles with the learned potential PET-MAD (87 atoms): 482 s on 16 vCPUs (AMD EPYC).", "rev-vdW-DF2 search for a saddle and its ends in our DFT code, with the learned potential PET-MAD choosing the steps, 2 runs (87 atoms): 542 to 628 s each on 16 vCPUs (AMD EPYC).", "rev-vdW-DF2 relaxation of a slab in our DFT code (84 atoms): 28 s on 16 vCPUs (AMD EPYC).", "rev-vdW-DF2 single point on a slab in our DFT code, with a search for lower electronic states, 3 runs (84 to 87 atoms): 19 to 381 s each on 16 vCPUs (AMD EPYC).", "r²SCAN+rVV10 single point on a slab in our DFT code, with a search for lower electronic states, 2 runs (84 to 87 atoms): 89 to 156 s each on 16 vCPUs (AMD EPYC).", "optB88-vdW single point on a slab in our DFT code, with a search for lower electronic states, 2 runs (84 to 87 atoms): 42 to 54 s each on 16 vCPUs (AMD EPYC).", "RPBE single point on a slab in our DFT code, with a search for lower electronic states, 2 runs (84 to 87 atoms): 21 to 36 s each on 16 vCPUs (AMD EPYC).", "searches for saddles and their ends with a learned potential, and not DFT (87 atoms): 17 s on one shared H100.", "rev-vdW-DF2 force constants of an adsorbate by finite differences in our DFT code (87 atoms): 270 s on 16 vCPUs (AMD EPYC)."]}